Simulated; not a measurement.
{"formula": "Rb2TlFeCl6", "space_group": "R-3m", "property": "magnetic ground state among collinear orders", "method": {"name": "r²SCAN+U+rVV10 (U = 2.5 eV on Fe)", "program": "dft", "known_error": "On oxides and halides with a U in our tests, it told rightly whether a magnet has a net moment or is an antiferromagnet in 158 of 184, missed measured ordered moments by 0.3 μB on average, and gave an order to 10 of 11 that really have none. Its competing phases and elements may have used any of our builds. Put on one zero, their energies agreed within 0.13 meV per atom in nine of ten, but about one magnetic run in fifty ended in another state."}, "notes": ["The moments are spins alone, and a site's is that within a sphere whose radius is about 0.4 of its atom's shortest bond.", "The values with spin–orbit coupling rest on a further run, with no atom moved and the spins started along c. All the others leave it out.", "In our tests on five chlorides and bromides, the gap in r²SCAN with a U was up to 1.5 eV too narrow."], "caution": "Some of these results are doubtful; see the notes after them.", "values": {"magnetic_order": "antiferromagnetic", "kind_of_order_is_decided_in_this_method": true, "net_moment_μB_per_formula_unit": 0.0, "site_moments_μB": {"Fe": [4.03, -4.03], "Cl": [0.09, -0.09]}, "with_spin_orbit": {"sizes_of_spin_moments_μB": {"Fe": 4.02}}, "without_it_on_the_same_k_points": {"sizes_of_spin_moments_μB": {"Fe": 4.03}}, "list_of_orders_from_another_structure_or_filling": [{"order": "the ground state's order (spins opposed in half of the Fe–Fe pairs at 7.53 Å)", "energy_meV_per_magnetic_atom": -42}, {"order": "spins opposed in 2/3 of the Fe–Fe pairs at 7.53 Å", "energy_meV_per_magnetic_atom": -20}, {"order": "parallel spins", "energy_meV_per_magnetic_atom": 0}, {"order": "no moments", "energy_meV_per_magnetic_atom": 2909}]}, "structure": {"cell": {"a": 7.189, "c": 20.573}, "sites": [["Rb", "6c", 0, 0, 0.2267], ["Tl", "3a", 0, 0, 0], ["Fe", "3b", 0, 0, 0.5], ["Cl", "18h", 0.1569, 0.8431, 0.5672]], "relaxed_in": "r²SCAN+U+rVV10 (U = 2.5 eV on Fe)", "starting_structure": "a calculated one from the Open Quantum Materials Database"}, "ground_state": {"method": "r²SCAN+U+rVV10", "program": "dft", "energy_above_hull_meV_per_atom": 42}, "notes_on_the_results": {"notes": ["By their coarse meshes of k-points, the list's energies can be several meV off.", "The runs in the list of orders had another structure, spin state or filling of the orbitals than the ground state, so their energies don't measure the coupling of its spins.", "The crystal's relaxation began in space group Fm-3m with 10 atoms in the primitive cell, and didn't keep that symmetry.", "Spins are parallel out to 7.19 Å, and opposed in all of the Fe–Fe pairs at 8.02 Å and in all at 10.77 Å. The spins form alternating (001) layers, 6.9 Å apart. In the usual cubic axes of the undistorted crystal, they are (111) layers. With its spins parallel, the net moment is 5.00 μB per formula unit, which counts the spin outside the spheres too.", "This is the lowest state found from four collinear starts. The list's distances and energies, per Fe, are from rougher runs with fewer k-points, on the structure to which parallel spins first relaxed. With the two compared states relaxed and with the full k-points, this state lies 30 meV per Fe below parallel spins. In the list, the state at +2909 is a metal.", "Parallel spins gain 42 meV per Fe by a distortion that changes the crystal's symmetry, to which an opposed order led, and the comparison allows for that."]}}